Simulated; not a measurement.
{"series": "Wet etching by water, with 3 further water molecules: Si(SiH₃)–SiH₃, with H or F on the centre", "what_changes": "the number of F groups on the centre", "about": "These values are gathered from the members' own records, and the series may have further members that aren't given here. A pair of members is compared in the methods that have both. The methods disagree on it if two put it in opposite orders, each by more than any stated margin, and it's otherwise too close to tell if one is within that margin. Signs are counted likewise. A percentage is null where the mean size is within the margin. Agreement between methods doesn't show that they're right.", "quantities": [{"quantity": "the free-energy barrier at 25 °C, in kJ/mol, as the largest rise from the separate reactants, their complex or an intermediate", "methods_and_checks": ["Each cluster is a free molecule, whose name gives the bond that breaks after a dash, or as atoms 1 and 2 of its SMILES, and one step's rate isn't a film's etch rate. The functionals' values are def2-TZVPD single points by PySCF 2.15.1, in SMD water unless another continuum is named, on B3LYP-D4's structures, which a learned potential proposed, and with B3LYP-D4's vibrations. Any CCSD(T) is Psi4 1.11's DLPNO, with MP2's correction to the basis limit and ωB97M-V's solvation. The separate reactants are the cluster alone, and the etchant with its waters, each at 1 mol/L but for water, which is pure. Every method's barrier is along the path whose top is the lowest found by ωB97M-V, though it may start from a minimum beside that path, and every method's highest free energy is on that same path, which needn't be the lowest by the other methods. These calculations missed their check against measurements. ωB97M-V's barriers are 13 kJ/mol (17%) off on average for molecules in water, and order 49 of 53 clearly different pairs rightly, but its differences are about as far off as the measured ones are large. Against films' etch rates it's 27 kJ/mol (30%) off for Si, Ge and their compounds, and 44 (54%) too low for metals' oxides. It orders only 24 of 35 clear pairs of films rightly, and wrongly makes nitride faster than silica in dilute HF, and Ge slower than Si in H₂O₂."], "members": [{"member": "SiH₂(SiH₃)–SiH₃", "note": "Direct.", "ωB97M-V": 130.7, "PBE0-D3(BJ)": 128.6, "r²SCAN-D4": 124.9, "LC-ωPBE-D3(BJ)": 140.4, "CCSD(T)": 151.0, "ωB97M-V in C-PCM": 142.5}, {"member": "SiH(SiH₃)F–SiH₃", "note": "Associative.", "ωB97M-V": 91.3, "PBE0-D3(BJ)": 89.6, "r²SCAN-D4": 82.9, "LC-ωPBE-D3(BJ)": 101.3, "CCSD(T)": 108.4, "ωB97M-V in C-PCM": 102.5}, {"member": "Si(SiH₃)F₂–SiH₃", "note": "Associative.", "ωB97M-V": 79.3, "PBE0-D3(BJ)": 77.0, "r²SCAN-D4": 71.2, "LC-ωPBE-D3(BJ)": 90.7, "CCSD(T)": 96.7, "ωB97M-V in C-PCM": 94.1}], "agreement": {"margin": 4.0, "all methods": {"on_each_member's_sign": {"agree": 3, "disagree": 0}, "on_each_pair's_order": {"agree": 3, "disagree": 0}}, "PBE0-D3(BJ) against ωB97M-V": {"on_each_member's_sign": {"agree": 3, "disagree": 0}, "on_each_pair's_order": {"agree": 3, "disagree": 0}, "mean_difference": -2.03, "mean_absolute_difference_as_percent_of_the_mean_size": 2.0, "mean_absolute_difference_in_changes_between_members_as_percent_of_their_mean_size": 1.2}, "r²SCAN-D4 against ωB97M-V": {"on_each_member's_sign": {"agree": 3, "disagree": 0}, "on_each_pair's_order": {"agree": 3, "disagree": 0}, "mean_difference": -7.43, "mean_absolute_difference_as_percent_of_the_mean_size": 7.4, "mean_absolute_difference_in_changes_between_members_as_percent_of_their_mean_size": 5.1}, "LC-ωPBE-D3(BJ) against ωB97M-V": {"on_each_member's_sign": {"agree": 3, "disagree": 0}, "on_each_pair's_order": {"agree": 3, "disagree": 0}, "mean_difference": 10.4, "mean_absolute_difference_as_percent_of_the_mean_size": 10.3, "mean_absolute_difference_in_changes_between_members_as_percent_of_their_mean_size": 3.3}, "CCSD(T) against ωB97M-V": {"on_each_member's_sign": {"agree": 3, "disagree": 0}, "on_each_pair's_order": {"agree": 3, "disagree": 0}, "mean_difference": 18.3, "mean_absolute_difference_as_percent_of_the_mean_size": 18.2, "mean_absolute_difference_in_changes_between_members_as_percent_of_their_mean_size": 6.2}, "ωB97M-V in C-PCM against ωB97M-V": {"on_each_member's_sign": {"agree": 3, "disagree": 0}, "on_each_pair's_order": {"agree": 3, "disagree": 0}, "mean_difference": 12.6, "mean_absolute_difference_as_percent_of_the_mean_size": 12.5, "mean_absolute_difference_in_changes_between_members_as_percent_of_their_mean_size": 7.0}}}, {"quantity": "the path's highest free energy above the separate reactants at 25 °C, in kJ/mol", "methods_and_checks": ["Each cluster is a free molecule, whose name gives the bond that breaks after a dash, or as atoms 1 and 2 of its SMILES, and one step's rate isn't a film's etch rate. The functionals' values are def2-TZVPD single points by PySCF 2.15.1, in SMD water unless another continuum is named, on B3LYP-D4's structures, which a learned potential proposed, and with B3LYP-D4's vibrations. Any CCSD(T) is Psi4 1.11's DLPNO, with MP2's correction to the basis limit and ωB97M-V's solvation. The separate reactants are the cluster alone, and the etchant with its waters, each at 1 mol/L but for water, which is pure. Every method's barrier is along the path whose top is the lowest found by ωB97M-V, though it may start from a minimum beside that path, and every method's highest free energy is on that same path, which needn't be the lowest by the other methods. These calculations missed their check against measurements. ωB97M-V's barriers are 13 kJ/mol (17%) off on average for molecules in water, and order 49 of 53 clearly different pairs rightly, but its differences are about as far off as the measured ones are large. Against films' etch rates it's 27 kJ/mol (30%) off for Si, Ge and their compounds, and 44 (54%) too low for metals' oxides. It orders only 24 of 35 clear pairs of films rightly, and wrongly makes nitride faster than silica in dilute HF, and Ge slower than Si in H₂O₂."], "members": [{"member": "SiH₂(SiH₃)–SiH₃", "ωB97M-V": 130.7, "PBE0-D3(BJ)": 128.6, "r²SCAN-D4": 124.9, "LC-ωPBE-D3(BJ)": 140.4, "CCSD(T)": 151.0, "ωB97M-V in C-PCM": 142.5}, {"member": "SiH(SiH₃)F–SiH₃", "ωB97M-V": 91.3, "PBE0-D3(BJ)": 89.6, "r²SCAN-D4": 82.9, "LC-ωPBE-D3(BJ)": 101.3, "CCSD(T)": 108.4, "ωB97M-V in C-PCM": 102.5}, {"member": "Si(SiH₃)F₂–SiH₃", "ωB97M-V": 79.3, "PBE0-D3(BJ)": 77.0, "r²SCAN-D4": 71.2, "LC-ωPBE-D3(BJ)": 90.7, "CCSD(T)": 96.7, "ωB97M-V in C-PCM": 94.1}], "agreement": {"margin": 4.0, "all methods": {"on_each_member's_sign": {"agree": 3, "disagree": 0}, "on_each_pair's_order": {"agree": 3, "disagree": 0}}, "PBE0-D3(BJ) against ωB97M-V": {"on_each_member's_sign": {"agree": 3, "disagree": 0}, "on_each_pair's_order": {"agree": 3, "disagree": 0}, "mean_difference": -2.03, "mean_absolute_difference_as_percent_of_the_mean_size": 2.0, "mean_absolute_difference_in_changes_between_members_as_percent_of_their_mean_size": 1.2}, "r²SCAN-D4 against ωB97M-V": {"on_each_member's_sign": {"agree": 3, "disagree": 0}, "on_each_pair's_order": {"agree": 3, "disagree": 0}, "mean_difference": -7.43, "mean_absolute_difference_as_percent_of_the_mean_size": 7.4, "mean_absolute_difference_in_changes_between_members_as_percent_of_their_mean_size": 5.1}, "LC-ωPBE-D3(BJ) against ωB97M-V": {"on_each_member's_sign": {"agree": 3, "disagree": 0}, "on_each_pair's_order": {"agree": 3, "disagree": 0}, "mean_difference": 10.4, "mean_absolute_difference_as_percent_of_the_mean_size": 10.3, "mean_absolute_difference_in_changes_between_members_as_percent_of_their_mean_size": 3.3}, "CCSD(T) against ωB97M-V": {"on_each_member's_sign": {"agree": 3, "disagree": 0}, "on_each_pair's_order": {"agree": 3, "disagree": 0}, "mean_difference": 18.3, "mean_absolute_difference_as_percent_of_the_mean_size": 18.2, "mean_absolute_difference_in_changes_between_members_as_percent_of_their_mean_size": 6.2}, "ωB97M-V in C-PCM against ωB97M-V": {"on_each_member's_sign": {"agree": 3, "disagree": 0}, "on_each_pair's_order": {"agree": 3, "disagree": 0}, "mean_difference": 12.6, "mean_absolute_difference_as_percent_of_the_mean_size": 12.5, "mean_absolute_difference_in_changes_between_members_as_percent_of_their_mean_size": 7.0}}}, {"quantity": "the free energy of the whole reaction with the neutral reagent, between separate molecules with no explicit water at 25 °C, in kJ/mol", "methods_and_checks": ["Each cluster is a free molecule, whose name gives the bond that breaks after a dash, or as atoms 1 and 2 of its SMILES, and one step's rate isn't a film's etch rate. The functionals' values are def2-TZVPD single points by PySCF 2.15.1, in SMD water unless another continuum is named, on B3LYP-D4's structures, which a learned potential proposed, and with B3LYP-D4's vibrations. Any CCSD(T) is Psi4 1.11's DLPNO, with MP2's correction to the basis limit and ωB97M-V's solvation. The separate reactants are the cluster alone, and the etchant with its waters, each at 1 mol/L but for water, which is pure.", "Against eight measured equilibria, ωB97M-V's net reactions are 28 kJ/mol (109%) too favourable for the four in which HF replaces a borate's OH, and 6 (47%) off on average for the rest."], "members": [{"member": "SiH₂(SiH₃)–SiH₃", "ωB97M-V": -72.9, "PBE0-D3(BJ)": -51.1, "r²SCAN-D4": -63.9, "LC-ωPBE-D3(BJ)": -58.8, "CCSD(T)": -66.5, "ωB97M-V in C-PCM": -77.0}, {"member": "SiH(SiH₃)F–SiH₃", "ωB97M-V": -112.5, "PBE0-D3(BJ)": -91.4, "r²SCAN-D4": -105.7, "LC-ωPBE-D3(BJ)": -98.5, "CCSD(T)": -107.0, "ωB97M-V in C-PCM": -116.8}, {"member": "Si(SiH₃)F₂–SiH₃", "ωB97M-V": -133.8, "PBE0-D3(BJ)": -112.8, "r²SCAN-D4": -127.5, "LC-ωPBE-D3(BJ)": -120.1, "CCSD(T)": -129.5, "ωB97M-V in C-PCM": -138.4}], "agreement": {"margin": 4.0, "all methods": {"on_each_member's_sign": {"agree": 3, "disagree": 0}, "on_each_pair's_order": {"agree": 3, "disagree": 0}}, "PBE0-D3(BJ) against ωB97M-V": {"on_each_member's_sign": {"agree": 3, "disagree": 0}, "on_each_pair's_order": {"agree": 3, "disagree": 0}, "mean_difference": 21.3, "mean_absolute_difference_as_percent_of_the_mean_size": 20.0, "mean_absolute_difference_in_changes_between_members_as_percent_of_their_mean_size": 1.3}, "r²SCAN-D4 against ωB97M-V": {"on_each_member's_sign": {"agree": 3, "disagree": 0}, "on_each_pair's_order": {"agree": 3, "disagree": 0}, "mean_difference": 7.37, "mean_absolute_difference_as_percent_of_the_mean_size": 6.9, "mean_absolute_difference_in_changes_between_members_as_percent_of_their_mean_size": 4.4}, "LC-ωPBE-D3(BJ) against ωB97M-V": {"on_each_member's_sign": {"agree": 3, "disagree": 0}, "on_each_pair's_order": {"agree": 3, "disagree": 0}, "mean_difference": 13.9, "mean_absolute_difference_as_percent_of_the_mean_size": 13.1, "mean_absolute_difference_in_changes_between_members_as_percent_of_their_mean_size": 0.7}, "CCSD(T) against ωB97M-V": {"on_each_member's_sign": {"agree": 3, "disagree": 0}, "on_each_pair's_order": {"agree": 3, "disagree": 0}, "mean_difference": 5.4, "mean_absolute_difference_as_percent_of_the_mean_size": 5.1, "mean_absolute_difference_in_changes_between_members_as_percent_of_their_mean_size": 3.4}, "ωB97M-V in C-PCM against ωB97M-V": {"on_each_member's_sign": {"agree": 3, "disagree": 0}, "on_each_pair's_order": {"agree": 3, "disagree": 0}, "mean_difference": -4.33, "mean_absolute_difference_as_percent_of_the_mean_size": 4.1, "mean_absolute_difference_in_changes_between_members_as_percent_of_their_mean_size": 0.8}}}]}